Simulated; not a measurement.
{"material": "PdGa₅ on CdS(0001)", "family": "metallic compounds on III–V and II–VI semiconductors", "design": {"semiconductor": "CdS", "face": "(0001)", "contact": "PdGa5"}, "name": "PdGa₅ on CdS(0001)", "semiconductor": "CdS", "semiconductor_face": "(0001)", "contact": "PdGa5", "contact_structure": "relaxed from COD 1522867", "contact_space_group": "I4/mcm", "spin": "none, so any magnetic order is left out", "terminating_element": null, "segregated_element": null, "method": "Periodic cells of alternating semiconductor and contact, each with two interfaces and its own orientation of the contact, which takes the strain. The learned potential PET-MAD chose each cell's endings and arrangement. Our DFT code then relaxed all but the semiconductor's middle in r²SCAN (PAW, 480 eV). A barrier joins r²SCAN's Fermi level to the bulk's HSE06 band edges through the electrostatic potential in that middle, with spin–orbit coupling in the valence edge. It is the named face's, and the interface energy is the mean of that face's and the opposite one's. The interface energy is against the bulk semiconductor and the strained contact, whose strain energy is the learned potential's, at the chemical potentials given, which are in the middle of any range that is left free, and against the pure element for any added atoms. That with no reservoir has each cell at the potentials that favour it least, of those that the two crystals allow. A relaxation has settled once its forces are under 0.12 eV/Å and the next step promises under 0.03 eV, or once they are under 0.35 eV/Å and two steps have gained under 0.03 eV.", "check_against_measurements": {"summary": "This method failed its comparison with measurements on such contacts. Against 47 published barriers of cleanly laid contacts on III–V crystals, nearly all pure metals and two on an antimony-covered face, it was 0.30 eV off (root mean square), and 0.19 eV too low on average. The difference between two contacts on one crystal was 0.22 eV off, which is worse than the 0.17 eV of predicting none, though the difference between two semiconductors under one metal did beat that. These compounds, the ordered alloys and interface energies are unchecked. So these values are this method's, and aren't known to be a real contact's.", "properties": {}}, "notes": ["with one cell, the barrier is that of the arrangement found, and another search could give a different one", "on this polar face the barrier is rough, as the potential's slope in the semiconductor's middle is followed in a straight line to the face", "every interface is clean and at 0 K; the search lets the outer 3 to 4 Å of each crystal mix, which for a reactive metal can take up most or all of the contact, as that may be only 11 Å thick", "the search is short and can miss the lowest arrangement, and the barriers have no image lowering or band bending", "the k-mesh is shifted to leave out the zone's centre, so states at a band's very edge aren't sampled; a negative barrier means that the Fermi level lies in the band, and its size is rough", "VASP supplied the band edges' small steps from the k-mesh to the true extrema, and the spin–orbit shift", "the search could add or remove outer atoms, so the element that meets the contact needn't be the one that usually ends this face", "the comparison with measurements above has no II–VI crystal; in a separate one, electron barriers on ZnS, ZnTe and CdTe were nearly 0.4 eV too low"], "caution": "Some of these results are doubtful; see the notes after them.", "electron_barrier_eV": 0.3, "hole_barrier_eV": 1.87, "hse06_band_gap_eV": 2.16, "interface_energy_J_per_m2": 0.15, "interface_energy_with_no_reservoir_J_per_m2": 0.75, "values_are": "means over the cells", "cells_without_a_result": 0, "barrier_standard_error_eV": 0.14, "barrier_standard_error_is": "from the 0.14 eV by which such a contact's cells usually scatter", "chemical_potentials_against_the_elements_eV": {"Cd": -0.81, "S": -0.81, "Pd": -0.66, "Ga": -0.13}, "cells": [{"contact_face": "(101)", "contact_strains_percent": [-1.0, -6.6], "area_angstrom2": 105.4, "formula": "Cd49Ga64Pd15S57", "electron_barrier_eV": 0.3, "hole_barrier_eV": 1.87, "interface_energy_J_per_m2": 0.15, "rough_electron_barrier_at_the_opposite_face_eV": 0.17, "k_mesh": [4, 4, 1], "largest_force_eV_per_angstrom": 0.084, "relaxation_settled": true, "thickest_mixed_layer_angstrom": 1.0, "contact_atoms": 79, "contact_atoms_over_3.6_angstrom_from_the_semiconductors": 61, "structure_from_the_learned_potential": {"lattice_angstrom": [[-2.085, 10.835, 0.0], [-8.341, -7.223, 0.0], [-1.534, 0.961, 39.305]], "species": ["Pd", "Pd", "Ga", "Pd", "Ga", "Ga", "Ga", "Ga", "Ga", "Ga", "Ga", "Ga", "Ga", "Ga", "Ga", "Pd", "Pd", "Ga", "Pd", "Ga", "Ga", "Ga", "S", "S", "S", "S", "S", "S", "S", "Cd", "Cd", "Cd", "Cd", "Cd", "Cd", "Cd", "S", "S", "S", "S", "S", "S", "S", "Cd", "Cd", "Cd", "Cd", "Cd", "Cd", "Cd", "S", "S", "S", "S", "S", "S", "S", "Cd", "Cd", "Cd", "Cd", "Cd", "Cd", "Cd", "S", "S", "S", "S", "S", "S", "S", "Cd", "Cd", "Cd", "Cd", "Cd", "Cd", "Cd", "S", "S", "S", "S", "S", "S", "S", "Cd", "Cd", "Cd", "Cd", "Cd", "Cd", "Cd", "S", "S", "S", "S", "S", "S", "S", "Cd", "Cd", "Cd", "Cd", "Cd", "Cd", "Cd", "S", "S", "S", "S", "S", "S", "S", "Cd", "Cd", "Cd", "Cd", "Cd", "Cd", "Cd", "S", "S", "S", "S", "S", "S", "S", "Ga", "Ga", "Ga", "Ga", "Ga", "Ga", "S", "Ga", "Ga", "Ga", "Ga", "Ga", "Ga", "Ga", "Pd", "Ga", "Ga", "Ga", "Pd", "Ga", "Ga", "Pd", "Pd", "Pd", "Pd", "Ga", "Ga", "Ga", "Ga", "Ga", "Ga", "Ga", "Ga", "Ga", "Ga", "Ga", "Ga", "Ga", "Ga", "Ga", "Pd", "Pd", "Pd", "Ga", "Ga", "Ga", "Ga", "Ga", "Ga", "Ga", "Ga", "Ga", "Ga", "Ga", "Ga", "Ga", "Ga", "Ga"], "cartesian_positions_angstrom": [[-2.365, 10.816, -17.752], [-4.484, 4.511, -17.343], [-8.358, 2.46, -17.375], [-6.369, -1.422, -16.93], [-3.855, -2.296, -17.154], [-2.086, 3.399, -16.986], [-5.605, 2.548, -15.522], [-8.753, -1.948, -15.957], [-1.967, 0.668, -15.866], [-6.776, -3.781, -15.721], [-6.793, 4.761, -15.906], [-7.594, 0.372, -15.637], [-2.386, 9.067, -15.608], [-4.052, 6.56, -15.594], [-7.674, -6.265, -15.37], [-8.22, 2.59, -14.888], [-2.775, -1.952, -14.855], [-5.364, -1.764, -14.526], [-0.936, 2.947, -14.746], [-6.402, 6.752, -14.392], [-3.445, 2.734, -14.283], [-2.349, 5.232, -14.26], [-2.105, -1.259, -12.488], [-6.234, -1.214, -12.379], [-8.335, 2.469, -12.412], [-8.452, -4.758, -12.387], [-4.089, 2.39, -12.019], [-6.29, 6.074, -12.154], [-2.066, 5.974, -12.042], [-0.048, 0.012, -11.599], [-6.295, 3.585, -11.448], [-8.301, 0.122, -11.51], [-4.09, -0.116, -11.415], [-6.407, -3.613, -11.414], [-4.156, 7.318, -11.369], [-1.978, 3.561, -11.101], [-2.098, 10.822, -9.01], [-6.281, 3.627, -8.9], [-8.312, 0.024, -8.95], [-4.181, -0.021, -8.888], [-6.278, -3.611, -8.889], [-4.169, 7.246, -8.844], [-2.08, 3.612, -8.638], [-8.37, 2.424, -8.051], [-6.261, 6.029, -8.042], [-2.052, 6.088, -8.035], [-4.235, 2.386, -8.038], [-2.071, -1.171, -8.032], [-8.305, -4.891, -8.022], [-6.273, -1.206, -8.033], [-8.341, -4.816, -5.5], [-2.085, 6.019, -5.5], [-6.256, -1.204, -5.5], [-8.341, 2.408, -5.5], [-2.085, -1.204, -5.5], [-4.17, 2.408, -5.5], [-6.256, 6.019, -5.5], [-6.256, -3.612, -4.666], [-8.341, 0.0, -4.666], [-4.17, 0.0, -4.666], [-6.256, 3.612, -4.666], [0.0, 0.0, -4.666], [-2.085, 3.612, -4.666], [-4.17, 7.223, -4.666], [-6.256, -3.612, -2.112], [-8.341, 0.0, -2.112], [-4.17, 0.0, -2.112], [-6.256, 3.612, -2.112], [0.0, 0.0, -2.112], [-2.085, 3.612, -2.112], [-4.17, 7.223, -2.112], [-8.341, -4.816, -1.277], [-2.085, 6.019, -1.277], [-6.256, -1.204, -1.277], [-8.341, 2.408, -1.277], [-2.085, -1.204, -1.277], [-4.17, 2.408, -1.277], [-6.256, 6.019, -1.277], [-8.341, -4.816, 1.277], [-2.085, 6.019, 1.277], [-6.256, -1.204, 1.277], [-8.341, 2.408, 1.277], [-2.085, -1.204, 1.277], [-4.17, 2.408, 1.277], [-6.256, 6.019, 1.277], [-6.256, -3.612, 2.112], [-8.341, 0.0, 2.112], [-4.17, 0.0, 2.112], [-6.256, 3.612, 2.112], [0.0, 0.0, 2.112], [-2.085, 3.612, 2.112], [-4.17, 7.223, 2.112], [-6.256, -3.612, 4.666], [-8.341, 0.0, 4.666], [-4.17, 0.0, 4.666], [-6.256, 3.612, 4.666], [0.0, 0.0, 4.666], [-2.085, 3.612, 4.666], [-4.17, 7.223, 4.666], [-8.341, -4.816, 5.5], [-2.085, 6.019, 5.5], [-6.256, -1.204, 5.5], [-8.341, 2.408, 5.5], [-2.085, -1.204, 5.5], [-4.17, 2.408, 5.5], [-6.256, 6.019, 5.5], [-2.119, 5.992, 8.005], [-4.247, 2.41, 8.034], [-6.194, -1.284, 8.024], [-6.276, 6.058, 8.046], [-8.246, -4.777, 8.094], [-2.128, -1.146, 8.121], [-8.376, 2.339, 8.114], [-2.082, 3.558, 8.67], [-6.318, 3.66, 8.786], [-4.181, 7.242, 8.82], [-8.309, -0.101, 8.774], [-8.353, -7.189, 8.914], [-4.25, 0.033, 8.933], [-6.21, -3.591, 9.142], [-8.232, -1.514, 10.936], [-2.54, 3.24, 11.235], [-3.7, 6.923, 11.327], [-6.32, 3.996, 11.415], [-4.859, 0.37, 11.447], [-8.272, -7.015, 11.453], [-5.32, -3.523, 11.586], [-1.965, 5.446, 11.931], [-4.666, 2.511, 12.261], [-5.573, 6.068, 12.461], [-0.872, 2.005, 12.589], [-6.776, -0.462, 12.491], [-8.375, 3.706, 12.761], [-8.138, 1.357, 12.999], [-7.099, -3.852, 13.076], [-3.223, 7.902, 14.272], [-2.095, 5.497, 14.326], [-4.684, 3.203, 14.659], [-2.486, 1.556, 14.528], [-6.732, -1.778, 14.737], [-2.388, 10.255, 14.993], [-4.76, 5.917, 14.849], [-5.082, -4.028, 14.927], [-8.923, 0.643, 15.066], [-4.945, 0.22, 15.075], [-6.947, -5.904, 14.812], [-6.802, 4.341, 15.85], [-2.6, -0.377, 16.298], [-8.808, -1.611, 16.274], [-4.711, -2.052, 16.442], [-2.661, 3.728, 16.036], [-8.736, 2.589, 16.67], [-8.559, -4.071, 15.541], [-4.464, 7.882, 16.732], [-6.286, 1.877, 16.61], [-3.005, 1.852, 17.685], [-5.005, -4.27, 17.804], [-9.058, 0.379, 17.955], [-2.918, 5.932, 17.215], [-4.859, -0.165, 18.016], [-9.206, 4.957, 17.357], [-6.919, -1.915, 17.899], [-2.627, 9.832, 17.943], [-4.83, 4.063, 17.71], [-1.131, 3.923, 18.256], [-3.574, -2.261, 19.067], [-7.708, 2.726, 19.01], [-3.125, 7.575, 19.174], [-5.25, 1.966, 19.143], [-7.211, -4.188, 19.179], [-7.008, 0.199, 19.913], [-0.892, 1.301, 19.184], [-5.167, 5.869, 19.53], [-2.193, 5.384, 20.2], [-4.038, 0.084, 20.606], [-8.066, 4.727, 20.582], [-1.602, -1.351, 20.706], [-5.771, 2.99, 21.38], [-7.961, -2.233, 20.612], [-9.412, 1.065, 20.726], [-3.103, 2.763, 20.338], [-5.222, -3.474, 20.762], [-3.906, 7.038, 21.732], [-6.032, 1.187, 23.334], [-8.135, -4.716, 21.507]]}, "structure_relaxed_in_r2scan": {"lattice_angstrom": [[-2.085, 10.835, 0.0], [-8.341, -7.223, 0.0], [-1.5, 0.997, 39.32]], "species": ["Pd", "Pd", "Ga", "Pd", "Ga", "Ga", "Ga", "Ga", "Ga", "Ga", "Ga", "Ga", "Ga", "Ga", "Ga", "Pd", "Pd", "Ga", "Pd", "Ga", "Ga", "Ga", "S", "S", "S", "S", "S", "S", "S", "Cd", "Cd", "Cd", "Cd", "Cd", "Cd", "Cd", "S", "S", "S", "S", "S", "S", "S", "Cd", "Cd", "Cd", "Cd", "Cd", "Cd", "Cd", "S", "S", "S", "S", "S", "S", "S", "Cd", "Cd", "Cd", "Cd", "Cd", "Cd", "Cd", "S", "S", "S", "S", "S", "S", "S", "Cd", "Cd", "Cd", "Cd", "Cd", "Cd", "Cd", "S", "S", "S", "S", "S", "S", "S", "Cd", "Cd", "Cd", "Cd", "Cd", "Cd", "Cd", "S", "S", "S", "S", "S", "S", "S", "Cd", "Cd", "Cd", "Cd", "Cd", "Cd", "Cd", "S", "S", "S", "S", "S", "S", "S", "Cd", "Cd", "Cd", "Cd", "Cd", "Cd", "Cd", "S", "S", "S", "S", "S", "S", "S", "Ga", "Ga", "Ga", "Ga", "Ga", "Ga", "S", "Ga", "Ga", "Ga", "Ga", "Ga", "Ga", "Ga", "Pd", "Ga", "Ga", "Ga", "Pd", "Ga", "Ga", "Pd", "Pd", "Pd", "Pd", "Ga", "Ga", "Ga", "Ga", "Ga", "Ga", "Ga", "Ga", "Ga", "Ga", "Ga", "Ga", "Ga", "Ga", "Ga", "Pd", "Pd", "Pd", "Ga", "Ga", "Ga", "Ga", "Ga", "Ga", "Ga", "Ga", "Ga", "Ga", "Ga", "Ga", "Ga", "Ga", "Ga"], "cartesian_positions_angstrom": [[-2.451, 10.853, -17.791], [-4.518, 4.537, -17.28], [-8.408, 2.457, -17.423], [-6.41, -1.386, -16.925], [-3.916, -2.281, -17.208], [-2.108, 3.373, -16.992], [-5.655, 2.548, -15.527], [-8.781, -1.973, -15.952], [-1.969, 0.629, -15.814], [-6.794, -3.808, -15.689], [-6.914, 4.76, -15.924], [-7.612, 0.392, -15.662], [-2.388, 9.064, -15.626], [-3.954, 6.679, -15.584], [-7.704, -6.287, -15.354], [-8.251, 2.596, -14.926], [-2.848, -1.901, -14.905], [-5.402, -1.813, -14.55], [-0.954, 2.908, -14.772], [-6.356, 6.715, -14.449], [-3.442, 2.704, -14.334], [-2.342, 5.241, -14.24], [-2.09, -1.255, -12.507], [-6.218, -1.214, -12.404], [-8.324, 2.455, -12.387], [-8.433, -4.757, -12.367], [-4.083, 2.387, -12.056], [-6.261, 6.076, -12.184], [-2.062, 5.948, -12.016], [-0.029, 0.017, -11.624], [-6.284, 3.592, -11.478], [-8.298, 0.106, -11.528], [-4.08, -0.114, -11.453], [-6.374, -3.619, -11.44], [-4.148, 7.324, -11.389], [-1.99, 3.532, -11.11], [-2.089, 10.819, -9.005], [-6.266, 3.626, -8.907], [-8.302, 0.014, -8.947], [-4.173, -0.028, -8.904], [-6.263, -3.616, -8.896], [-4.159, 7.246, -8.849], [-2.076, 3.598, -8.634], [-8.358, 2.419, -8.072], [-6.248, 6.026, -8.055], [-2.043, 6.076, -8.05], [-4.23, 2.375, -8.049], [-2.061, -1.17, -8.045], [-8.293, -4.891, -8.037], [-6.261, -1.213, -8.045], [-8.341, -4.816, -5.5], [-2.085, 6.019, -5.5], [-6.256, -1.204, -5.5], [-8.341, 2.408, -5.5], [-2.085, -1.204, -5.5], [-4.17, 2.408, -5.5], [-6.256, 6.019, -5.5], [-6.256, -3.612, -4.666], [-8.341, 0.0, -4.666], [-4.17, 0.0, -4.666], [-6.256, 3.612, -4.666], [0.0, 0.0, -4.666], [-2.085, 3.612, -4.666], [-4.17, 7.223, -4.666], [-6.256, -3.612, -2.112], [-8.341, 0.0, -2.112], [-4.17, 0.0, -2.112], [-6.256, 3.612, -2.112], [0.0, 0.0, -2.112], [-2.085, 3.612, -2.112], [-4.17, 7.223, -2.112], [-8.341, -4.816, -1.277], [-2.085, 6.019, -1.277], [-6.256, -1.204, -1.277], [-8.341, 2.408, -1.277], [-2.085, -1.204, -1.277], [-4.17, 2.408, -1.277], [-6.256, 6.019, -1.277], [-8.341, -4.816, 1.277], [-2.085, 6.019, 1.277], [-6.256, -1.204, 1.277], [-8.341, 2.408, 1.277], [-2.085, -1.204, 1.277], [-4.17, 2.408, 1.277], [-6.256, 6.019, 1.277], [-6.256, -3.612, 2.112], [-8.341, 0.0, 2.112], [-4.17, 0.0, 2.112], [-6.256, 3.612, 2.112], [0.0, 0.0, 2.112], [-2.085, 3.612, 2.112], [-4.17, 7.223, 2.112], [-6.256, -3.612, 4.666], [-8.341, 0.0, 4.666], [-4.17, 0.0, 4.666], [-6.256, 3.612, 4.666], [0.0, 0.0, 4.666], [-2.085, 3.612, 4.666], [-4.17, 7.223, 4.666], [-8.341, -4.816, 5.5], [-2.085, 6.019, 5.5], [-6.256, -1.204, 5.5], [-8.341, 2.408, 5.5], [-2.085, -1.204, 5.5], [-4.17, 2.408, 5.5], [-6.256, 6.019, 5.5], [-2.146, 6.001, 8.001], [-4.27, 2.407, 8.026], [-6.231, -1.286, 8.018], [-6.294, 6.056, 8.041], [-8.285, -4.785, 8.082], [-2.139, -1.152, 8.114], [-8.379, 2.349, 8.107], [-2.113, 3.569, 8.706], [-6.324, 3.669, 8.842], [-4.206, 7.24, 8.866], [-8.341, -0.081, 8.807], [-8.362, -7.198, 8.93], [-4.275, 0.023, 8.928], [-6.248, -3.607, 9.135], [-8.262, -1.52, 10.931], [-2.581, 3.241, 11.247], [-3.731, 6.92, 11.36], [-6.327, 3.98, 11.445], [-4.889, 0.35, 11.436], [-8.258, -6.999, 11.451], [-5.346, -3.589, 11.581], [-1.973, 5.448, 11.982], [-4.686, 2.478, 12.275], [-5.592, 6.055, 12.514], [-0.864, 2.066, 12.56], [-6.798, -0.5, 12.499], [-8.406, 3.69, 12.791], [-8.198, 1.33, 12.984], [-7.058, -3.915, 13.125], [-3.262, 7.878, 14.231], [-2.111, 5.562, 14.372], [-4.615, 3.081, 14.672], [-2.29, 1.535, 14.573], [-6.712, -1.78, 14.716], [-2.372, 10.201, 14.986], [-4.759, 5.798, 14.911], [-5.049, -4.026, 14.989], [-8.847, 0.648, 15.102], [-4.861, 0.219, 15.058], [-6.914, -5.912, 14.879], [-6.788, 4.338, 15.904], [-2.561, -0.412, 16.309], [-8.781, -1.591, 16.278], [-4.724, -2.017, 16.46], [-2.631, 3.721, 16.043], [-8.731, 2.59, 16.71], [-8.474, -4.046, 15.646], [-4.505, 7.827, 16.71], [-6.271, 1.889, 16.557], [-2.957, 1.829, 17.678], [-4.98, -4.233, 17.877], [-9.051, 0.376, 18.023], [-2.882, 5.951, 17.259], [-4.855, -0.107, 18.028], [-9.203, 4.963, 17.423], [-6.936, -1.82, 17.965], [-2.611, 9.879, 17.972], [-4.76, 4.123, 17.673], [-1.15, 3.937, 18.277], [-3.537, -2.163, 19.072], [-7.748, 2.791, 19.055], [-3.101, 7.62, 19.242], [-5.279, 2.062, 19.111], [-7.191, -4.134, 19.22], [-6.991, 0.237, 19.912], [-0.866, 1.324, 19.207], [-5.12, 5.901, 19.568], [-2.174, 5.399, 20.206], [-4.058, 0.168, 20.598], [-8.071, 4.794, 20.626], [-1.613, -1.33, 20.783], [-5.765, 3.064, 21.392], [-7.929, -2.196, 20.672], [-9.376, 1.13, 20.734], [-3.113, 2.857, 20.324], [-5.181, -3.419, 20.763], [-3.893, 7.039, 21.78], [-6.002, 1.23, 23.31], [-8.186, -4.673, 21.524]]}}], "notes_on_the_results": {"notes": ["in cell 1 the two interfaces together are rich in the semiconductor's anions, as the search could choose among a face's endings and add atoms; a real contact with fewer to draw on could have another barrier", "the search could add or remove atoms at the chemical potentials given, as if from a reservoir, and the interface energy includes what that gained; had the two crystals been their only source, with pure elements left over, the same cells would give 0.75 J/m², or less if those elements reacted in turn", "the calculated gap is 0.2 to 0.4 eV narrower than the measured one"]}, "run_times": ["structure search with the learned potential PET-MAD (185 atoms): 1,822 s on 16 vCPUs (AMD EPYC).", "r²SCAN relaxation in our DFT code (185 atoms): 628 s on 16 vCPUs (AMD EPYC).", "r²SCAN single point in our DFT code (185 atoms): 1,022 s on 60 vCPUs (Intel Xeon)."]}